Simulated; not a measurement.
{"material": "P-6m2 WC(10-10) on P6₃/mmc Tl(10-10)", "family": "joints between two conductors", "design": {"substrate": "Tl", "film": "WC", "fit": 1}, "method": "One abrupt interface between two stoichiometric slabs in vacuum, at 0 K, with the film strained to the substrate. Indices are on the axes of each space group's standard setting. Each crystal was relaxed beforehand in r²SCAN+rVV10 in VASP. The learned potential PET-MAD ranked its faces and endings, and with D3 chose the arrangement, and but for magnetic metals and some other magnets set the film's thinning and inner displacements and each slab's far face, which DFT holds as they are. r²SCAN+rVV10 in our DFT code (PAW, 480 eV, dipole correction) relaxed up to 6 Å on each side of the interface, and the same atoms of each slab alone, for up to three pairs of endings. The values are those of the pair with the highest work of separation less the cost of its two cuts, which is the potential's less what the bare slabs gain in DFT.", "check_against_measurements": {"summary": "The works were compared with published values for 30 pairs. The 6 pairs of solid elements, whose values rest on estimated surface energies, were 0.27 J/m² off (root mean square), but the 24 of a metal on a carbide, nitride or boride, mostly measured as liquid drops and then raised by 28% (the median by which the solid metals' calculated surface energies exceed their liquids' measured surface tensions), were 1.3 J/m² too high on average, and their differences hardly beat predicting none (1.15 against 1.26 J/m²). The work functions of 41 faces, nearly all of elements, were 0.31 eV off, and 0.11 eV too low on average. Works between other compounds, and the distance, are unchecked. About a fifth of the library was added after this comparison: most of its magnets, ordered alloys and semimetals, every crystal of over 24 atoms, and those with Pr, Nd or a noble gas.", "properties": {"work of separation": {"bar": "missed, with an error in a change of 1.18 J/m², against a bar of 0.45 and 1.44 for predicting no change", "least_change_taken_as_resolved": "1.45 J/m²"}, "contact potential": {"bar": "missed, with an error in a change of 0.41 eV, against a bar of 0.30 and 0.82 for predicting no change", "least_change_taken_as_resolved": "0.45 eV"}}}, "warnings": ["Nothing tests how far the two crystals would react in time, or whether this interface could be grown. Other faces, endings or oxygen contents can give very different values."], "substrate": {"formula": "Tl", "space_group": "P6_3/mmc", "lattice_lengths_A": [3.499, 3.499, 5.533], "face": "(10-10)", "cells_in_the_ending": 1, "outer_planes_before_relaxing": "Tl, Tl at 1.0 Å", "bare_work_function_eV": 3.63}, "film": {"formula": "WC", "space_group": "P-6m2", "lattice_lengths_A": [2.905, 2.905, 2.833], "face": "(10-10)", "cells_in_the_ending": 1, "outer_planes_before_relaxing": "C, W at 0.8 Å, C at 2.5 Å", "on_the_relaxed_bare_face": "each element's outermost atom lies at a depth of 0.0 Å for C and 0.6 Å for W", "note": "The lattice lengths are the unstrained crystal's, and the bare levels the strained film's.", "bare_work_function_eV": 5.46}, "fit": "7 cells of WC(10-10) on 3 of Tl(10-10), with [2-423] along [1-21-3], in 58.1 Å² and 94 atoms; the film is strained by +1.8% and −1.0% in the plane and −0.1% along its normal", "values": {"work_of_separation_J_per_m2": 1.61, "shortest_distance_across_A": 2.37, "contact_potential_eV": 1.83}, "standard_errors": {}, "definitions": {"work_of_separation_J_per_m2": "The energy to part the interface into two relaxed slabs, with the film still strained.", "shortest_distance_across_A": "The shortest distance between an atom of the substrate and one of the film.", "contact_potential_eV": "The film's work function less the substrate's, on the bare faces that join."}, "search": ["the learned potential PET-MAD, with D3's dispersion, relaxed 32 placings, and has a work of separation of 1.35 J/m² for this one", "Tl ends, before relaxing and in one cell of its face, in Tl, Tl at 1.0 Å", "WC ends, before relaxing and in one cell of its face, in C, W at 0.8 Å, C at 2.5 Å"], "other_endings": [], "bonding": "shortest distance across 2.37 Å (C–Tl, the film's atom first); contacts within 1.17 times their covalent radii and 0.7 Å of both atoms' shortest: C–Tl 8.6 per nm² at 2.37–2.53 Å, W–Tl 3.4 per nm² at 3.43–3.46 Å", "structure": {"cell_A": [[3.499, 5.533, 0.0], [-6.998, 5.533, 0.0], [0.0, 0.0, 35.84]], "symbols": "Tl Tl Tl Tl Tl Tl Tl Tl Tl Tl Tl Tl Tl Tl Tl Tl Tl Tl Tl Tl Tl Tl Tl Tl W C W C W C W C W C W C W C W C W C W C W C W C W C W C W C W C W C W C W C W C W C W C W C W C W C W C W C W C W C W C W C W C W C W C W C", "substrate_atoms": 24, "positions_from_the_learned_potential_A": [[-1.76, 9.69, 6.57], [-3.52, 6.92, 7.52], [-3.51, 4.15, 9.59], [-1.76, 6.92, 10.54], [-5.15, 4.2, 12.65], [-3.39, 6.95, 13.46], [-3.38, 4.17, 16.09], [-1.68, 7.0, 16.33], [1.74, 4.15, 6.57], [-0.02, 1.39, 7.52], [-3.51, 9.68, 9.59], [-5.26, 6.92, 10.54], [1.84, 4.16, 12.67], [0.05, 1.41, 13.45], [-3.41, 9.7, 16.19], [-5.17, 6.94, 16.2], [-1.76, 4.15, 6.57], [-0.02, 6.92, 7.52], [-0.01, 4.15, 9.59], [1.74, 6.92, 10.54], [-1.64, 4.19, 12.69], [0.08, 6.97, 13.49], [0.06, 4.19, 16.09], [-1.63, 1.35, 16.33], [-5.63, 4.99, 29.27], [-5.13, 6.97, 28.55], [-4.37, 5.79, 26.84], [-6.37, 6.18, 26.0], [-5.62, 4.99, 24.32], [-5.12, 6.97, 23.49], [-4.37, 5.78, 21.81], [-6.37, 6.18, 20.97], [-5.62, 4.99, 19.26], [-5.12, 6.97, 18.59], [-0.13, 1.83, 29.27], [0.37, 3.81, 28.55], [1.12, 2.62, 26.84], [-0.87, 3.02, 26.0], [-0.12, 1.83, 24.32], [0.38, 3.81, 23.49], [1.13, 2.62, 21.81], [-0.87, 3.02, 20.97], [-0.12, 1.83, 19.28], [0.37, 3.8, 18.58], [-4.63, 8.94, 29.27], [2.87, 5.39, 28.55], [-3.37, 9.74, 26.84], [1.62, 4.6, 26.0], [-4.62, 8.95, 24.32], [2.88, 5.39, 23.49], [-3.37, 9.74, 21.8], [1.63, 4.6, 20.97], [-4.62, 8.95, 19.26], [2.88, 5.39, 18.56], [-1.63, 4.2, 29.27], [-1.13, 6.18, 28.55], [-0.38, 5.0, 26.84], [-2.37, 5.39, 26.0], [-1.62, 4.2, 24.32], [-1.12, 6.18, 23.49], [-0.37, 4.99, 21.81], [-2.37, 5.39, 20.97], [-1.62, 4.2, 19.27], [-1.12, 6.17, 18.59], [0.87, 5.78, 29.27], [-2.13, 2.23, 28.55], [2.12, 6.58, 26.84], [0.13, 6.97, 26.0], [0.87, 5.78, 24.32], [-2.12, 2.23, 23.49], [2.13, 6.57, 21.8], [0.13, 6.97, 20.97], [0.88, 5.78, 19.28], [-2.13, 2.23, 18.59], [-3.13, 6.57, 29.27], [-2.63, 8.55, 28.55], [-1.87, 7.37, 26.84], [-3.87, 7.76, 26.0], [-3.12, 6.58, 24.32], [-2.62, 8.55, 23.49], [-1.87, 7.36, 21.8], [-3.87, 7.76, 20.97], [-3.12, 6.57, 19.28], [-2.62, 8.54, 18.56], [-0.63, 8.15, 29.27], [-3.63, 4.6, 28.55], [-2.87, 3.41, 26.84], [-1.37, 9.34, 26.0], [-0.62, 8.16, 24.32], [-3.62, 4.6, 23.49], [-2.87, 3.41, 21.81], [-1.37, 9.34, 20.97], [-0.63, 8.16, 19.28], [-3.62, 4.6, 18.57]], "relaxed_positions_A": [[-1.76, 9.69, 6.57], [-3.52, 6.92, 7.52], [-3.51, 4.15, 9.59], [-1.76, 6.92, 10.54], [-5.21, 4.18, 12.61], [-3.43, 6.92, 13.43], [-3.42, 4.21, 16.07], [-1.64, 6.96, 16.28], [1.74, 4.15, 6.57], [-0.02, 1.39, 7.52], [-3.51, 9.68, 9.59], [-5.26, 6.92, 10.54], [1.84, 4.17, 12.61], [0.05, 1.44, 13.44], [-3.4, 9.72, 16.14], [-5.16, 6.95, 16.19], [-1.76, 4.15, 6.57], [-0.02, 6.92, 7.52], [-0.01, 4.15, 9.59], [1.74, 6.92, 10.54], [-1.68, 4.18, 12.68], [0.06, 6.95, 13.44], [0.12, 4.17, 16.07], [-1.67, 1.42, 16.28], [-5.63, 4.99, 29.22], [-5.13, 6.96, 28.51], [-4.38, 5.78, 26.8], [-6.38, 6.18, 25.95], [-5.63, 4.99, 24.28], [-5.13, 6.97, 23.44], [-4.38, 5.78, 21.77], [-6.38, 6.17, 20.94], [-5.63, 4.99, 19.25], [-5.13, 6.97, 18.56], [-0.13, 1.83, 29.22], [0.37, 3.8, 28.51], [1.12, 2.62, 26.8], [-0.88, 3.01, 25.95], [-0.13, 1.83, 24.28], [0.37, 3.8, 23.44], [1.12, 2.62, 21.77], [-0.88, 3.01, 20.94], [-0.12, 1.83, 19.25], [0.37, 3.8, 18.56], [-4.63, 8.94, 29.22], [2.87, 5.38, 28.51], [-3.38, 9.73, 26.8], [1.62, 4.6, 25.95], [-4.63, 8.94, 24.28], [2.87, 5.39, 23.44], [-3.38, 9.73, 21.77], [1.62, 4.59, 20.94], [-4.63, 8.94, 19.25], [2.87, 5.39, 18.57], [-1.63, 4.2, 29.22], [-1.13, 6.17, 28.51], [-0.38, 4.99, 26.8], [-2.38, 5.39, 25.95], [-1.63, 4.2, 24.28], [-1.13, 6.18, 23.44], [-0.38, 4.99, 21.77], [-2.38, 5.38, 20.94], [-1.63, 4.2, 19.25], [-1.13, 6.18, 18.58], [0.87, 5.78, 29.22], [-2.13, 2.22, 28.51], [2.12, 6.57, 26.8], [0.12, 6.97, 25.95], [0.87, 5.78, 24.28], [-2.13, 2.22, 23.44], [2.12, 6.57, 21.77], [0.12, 6.97, 20.94], [0.87, 5.78, 19.25], [-2.12, 2.22, 18.58], [-3.13, 6.57, 29.22], [-2.63, 8.55, 28.51], [-1.88, 7.36, 26.8], [-3.88, 7.76, 25.95], [-3.13, 6.57, 24.28], [-2.63, 8.55, 23.44], [-1.88, 7.36, 21.77], [-3.88, 7.76, 20.94], [-3.13, 6.57, 19.25], [-2.63, 8.55, 18.57], [-0.63, 8.15, 29.22], [-3.63, 4.59, 28.51], [-2.88, 3.41, 26.8], [-1.38, 9.34, 25.95], [-0.63, 8.15, 24.28], [-3.63, 4.59, 23.44], [-2.88, 3.41, 21.77], [-1.38, 9.34, 20.94], [-0.63, 8.16, 19.25], [-3.62, 4.59, 18.56]], "largest_force_eV_per_A": 0.029}, "run_times": ["structure search with the learned potential PET-MAD and D3 (94 atoms): 111 s on 16 vCPUs (AMD EPYC).", "r²SCAN+rVV10 relaxation of a slab in our DFT code, 3 runs (24 to 94 atoms): 80 to 257 s each on 16 vCPUs (Intel Xeon).", "r²SCAN+rVV10 single point of a slab in our DFT code, 3 runs (24 to 94 atoms): 34 to 225 s each on 16 vCPUs (Intel Xeon)."]}